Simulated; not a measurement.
{"series": "W((CH3)3CN)2(N(CH3)2)2* → W((CH3)3CN)(N(CH3)2)2* + (CH3)3CN*, on the clean faces of conductors", "what_changes": "the face", "about": "These values are gathered from the members' own records, and the series may have further members that aren't given here. A pair of members is compared in the methods that have both. The methods disagree on it if two put it in opposite orders, each by more than any stated margin, and it's otherwise too close to tell if one is within that margin. Signs are counted likewise. A percentage is null where the mean size is within the margin. Agreement between methods doesn't show that they're right.", "quantities": [{"quantity": "the reaction's energy, in eV", "methods_and_checks": ["Plane-wave PAW DFT. rev-vdW-DF2 made the structures and vibrations, from starts that learned potentials proposed, and r²SCAN+rVV10, optB88-vdW and RPBE are single points on those structures. optB88-vdW is close kin to rev-vdW-DF2, so their agreement shows little, and RPBE has no dispersion, so it binds large fragments too weakly. A star marks what is adsorbed. Each fragment is alone in its cell on a clean face, where a film that grows is crowded and rough. Energies are electronic, with no zero-point energy unless they say so. Against 9 binding energies of H, O and small molecules on Ru, Rh and Ir, derived from measurements, the mean absolute error was 0.33 eV (29% of the mean size) in rev-vdW-DF2, 0.49 (43%) in r²SCAN+rVV10, 0.33 (29%) in optB88-vdW and 0.29 (25%) in RPBE. In rev-vdW-DF2, all of them were too strong. RPBE's error is mostly that of NH₃ and two alkanes, which it binds too weakly or not at all. In rev-vdW-DF2, 7 differences between them of over 0.2 eV (0.61 on average) were 25% off, and 100% had the right sign. So rev-vdW-DF2 missed our pass mark (0.2 eV and 25%, with differences under 50% off and 85% right in sign). Trends between faces are barely tested. No measured case had a halogen, a precursor or a large ligand, or was on Mo or a compound. In all 26 whole reactions that were checked against tabulated enthalpies (of metal halides, carbonyls and RuO₄), all four methods put the way from the gaseous precursor to the film too far uphill, by a mean 1.6 to 1.9 eV a molecule (47% to 57% of the mean size). Their spread doesn't show this error, and how it's shared among the steps is unknown."], "members": [{"member": "W(110)", "rev-vdW-DF2": -1.7, "r²SCAN+rVV10": -1.94, "optB88-vdW": -1.56, "RPBE": -2.04}, {"member": "tetragonal WSi₂(112)", "rev-vdW-DF2": -1.2, "r²SCAN+rVV10": -1.24, "optB88-vdW": -1.02, "RPBE": -1.12}], "agreement": {"margin": 0.05, "all methods but RPBE": {"on_each_member's_sign": {"agree": 2, "disagree": 0}, "on_each_pair's_order": {"agree": 1, "disagree": 0}}, "all methods": {"on_each_member's_sign": {"agree": 2, "disagree": 0}, "on_each_pair's_order": {"agree": 1, "disagree": 0}}, "r²SCAN+rVV10 against rev-vdW-DF2": {"on_each_member's_sign": {"agree": 2, "disagree": 0}, "on_each_pair's_order": {"agree": 1, "disagree": 0}, "mean_difference": -0.14, "mean_absolute_difference_as_percent_of_the_mean_size": 9.7, "mean_absolute_difference_in_changes_between_members_as_percent_of_their_mean_size": 40.0}, "optB88-vdW against rev-vdW-DF2": {"on_each_member's_sign": {"agree": 2, "disagree": 0}, "on_each_pair's_order": {"agree": 1, "disagree": 0}, "mean_difference": 0.16, "mean_absolute_difference_as_percent_of_the_mean_size": 11.0, "mean_absolute_difference_in_changes_between_members_as_percent_of_their_mean_size": 8.0}, "RPBE against rev-vdW-DF2": {"on_each_member's_sign": {"agree": 2, "disagree": 0}, "on_each_pair's_order": {"agree": 1, "disagree": 0}, "mean_difference": -0.13, "mean_absolute_difference_as_percent_of_the_mean_size": 14.5, "mean_absolute_difference_in_changes_between_members_as_percent_of_their_mean_size": 84.0}}}, {"quantity": "the barrier, as the rise from the reactants to the highest of them, the top and the products, in eV", "methods_and_checks": ["Plane-wave PAW DFT. rev-vdW-DF2 made the structures and vibrations, from starts that learned potentials proposed, and r²SCAN+rVV10, optB88-vdW and RPBE are single points on those structures. optB88-vdW is close kin to rev-vdW-DF2, so their agreement shows little, and RPBE has no dispersion, so it binds large fragments too weakly. A star marks what is adsorbed. Each fragment is alone in its cell on a clean face, where a film that grows is crowded and rough. Energies are electronic, with no zero-point energy unless they say so. Against 15 barriers of small molecules on Ru, Rh, Ir and NiAl, derived from measurements (three are those of functionals that match molecular beams, one of them RPBE), the mean absolute error was 0.41 eV (46% of the mean size) in rev-vdW-DF2, 0.50 (55%) in r²SCAN+rVV10, 0.35 (39%) in optB88-vdW and 0.16 (18%) in RPBE. On average rev-vdW-DF2 put the 7 from the gas 0.56 eV (77%) too low, the 5 splittings on the surface 0.29 eV (31%) too low and the 3 recombinations 0.28 eV (22%) too high. In rev-vdW-DF2, 29 differences between them of over 0.2 eV (0.87 on average) were 58% off, and 86% had the right sign. So rev-vdW-DF2 missed our pass mark (0.2 eV and 25%, with differences under 50% off and 85% right in sign). RPBE met it. Trends between faces are barely tested. No measured case had a halogen, a precursor or a large ligand, or was on Mo or a silicide. In all 26 whole reactions that were checked against tabulated enthalpies (of metal halides, carbonyls and RuO₄), all four methods put the way from the gaseous precursor to the film too far uphill, by a mean 1.6 to 1.9 eV a molecule (47% to 57% of the mean size). Their spread doesn't show this error, and how it's shared among the steps is unknown."], "members": [{"member": "W(110)", "rev-vdW-DF2": 0.5, "r²SCAN+rVV10": 0.48, "optB88-vdW": 0.5, "RPBE": 0.28}, {"member": "tetragonal WSi₂(112)", "rev-vdW-DF2": 2.02, "r²SCAN+rVV10": 2.29, "optB88-vdW": 2.07, "RPBE": 2.19}], "agreement": {"margin": 0.05, "all methods but RPBE": {"on_each_member's_sign": {"agree": 2, "disagree": 0}, "on_each_pair's_order": {"agree": 1, "disagree": 0}}, "all methods": {"on_each_member's_sign": {"agree": 2, "disagree": 0}, "on_each_pair's_order": {"agree": 1, "disagree": 0}}, "r²SCAN+rVV10 against rev-vdW-DF2": {"on_each_member's_sign": {"agree": 2, "disagree": 0}, "on_each_pair's_order": {"agree": 1, "disagree": 0}, "mean_difference": 0.125, "mean_absolute_difference_as_percent_of_the_mean_size": 11.5, "mean_absolute_difference_in_changes_between_members_as_percent_of_their_mean_size": 19.1}, "optB88-vdW against rev-vdW-DF2": {"on_each_member's_sign": {"agree": 2, "disagree": 0}, "on_each_pair's_order": {"agree": 1, "disagree": 0}, "mean_difference": 0.025, "mean_absolute_difference_as_percent_of_the_mean_size": 2.0, "mean_absolute_difference_in_changes_between_members_as_percent_of_their_mean_size": 3.3}, "RPBE against rev-vdW-DF2": {"on_each_member's_sign": {"agree": 2, "disagree": 0}, "on_each_pair's_order": {"agree": 1, "disagree": 0}, "mean_difference": -0.025, "mean_absolute_difference_as_percent_of_the_mean_size": 15.5, "mean_absolute_difference_in_changes_between_members_as_percent_of_their_mean_size": 25.7}}}]}